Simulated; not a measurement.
{"reaction": "[WO₃F(OH)]²⁻ + H₂O + H⁺ + e⁻ ⇌ [WOF(OH)₄]²⁻", "what": "Reduction of W(VI) with 1 × fluoride, at a net charge of −2, to W(V), with a proton for each electron", "ligand": {"name": "fluoride", "as_a_neutral_molecule": "HF", "SMILES_without_its_movable_protons,_and_with_its_donors_numbered": "[F-:1]"}, "about": "An equilibrium in water at 25 °C and infinite dilution, of the sort that decides what wet etches, cleans and polishes dissolve and keep in solution. A complex here has one central atom, and is given in its lowest form found, with whatever number of bound waters that has. Ions and ligands are crossed to fill series, so many of these species would really precipitate, polymerise or react further, or form too slowly to be seen, and none of that is considered.", "series": ["Reduction of M(VI) with 1 × fluoride, at a net charge of −2, to M(V), with a proton for each electron", "Reduction of W(VI) with 1 × L, at a net charge of −2, to W(V), with a proton for each electron", "Reduction of W(VI) with n × fluoride, at a net charge of −2, to W(V), with a proton for each electron", "Reduction of W(VI) with 1 × fluoride, at a net charge of q, to W(V), with a proton for each electron"], "method": {"solvent": "There are two models of the water, both inside a continuum. The fuller one gives each solute 12 explicit outer waters, beyond any that are bound to its centre. The other has no outer waters. The continuum has no hydrogen bonds, and hydrates small or highly charged ions too weakly, so without outer waters a reaction that neutralises charge is often too favourable by many powers of ten.", "structures": "The learned potential OrbMol-v2, with a cheap continuum and corrections from DFT, searched the number of bound waters, the donors, the protons' places, the shape and the conformation. The lowest forms were then relaxed in B3LYP-D4 by PySCF, in C-PCM water with SMD's radii, with def2-SVP on H to F, def2-TZVP on heavier atoms (less the main groups' f functions), and diffuse functions on N, chalcogens and halogens. They were ranked by their free energy in ωB97M-V, the main method, less 8 kJ/mol for each bound water, which is our estimate of its gain from outer waters. The lowest was given outer waters, as were any close second and any likely form with one or two more bound waters, which may last only among outer ones. The lowest of those was then taken, by that method and the potential's vibrations, or by DFT's own where those were in doubt. It's used in every method. The model with no outer waters uses the form from which that cluster was begun, which needn't be its own lowest. Except under its clusters, a species is described below as it is with no outer waters.", "outer_waters": "The learned potential searched about 250 arrangements of the outer waters on that form, and B3LYP-D4 relaxed the whole of the likeliest cluster in which the solute keeps its protons and ligands. Its vibrations are from one-sided differences of DFT's forces, less the potential's estimate of their anharmonic error. A solute X has the chemical potential of X(H₂O)₁₂, less that of (H₂O)₁₂ at a twelfth of the liquid's concentration. One minimum so stands for the liquid's many arrangements. Bound waters may come off as it relaxes, which leaves more than 12 outer ones, and those further ones are subtracted at water's own chemical potential. The solute's conformation isn't searched again among the waters, so it may keep an inner hydrogen bond that they would really open. A free ligand, or an ion with only water's ligands, usually has the mean of two or three independent searches. Any CCSD(T) value with outer waters is ωB97M-V's, plus what CCSD(T) changes in the reaction without them, in which each proton is for this counted as H₃O⁺ less H₂O. There is none if a species has another form among the waters.", "free_energies": "All methods share the terms for nuclear motion: a rigid rotor with B3LYP-D4's unscaled harmonic vibrations, from differences of its forces, with Grimme's free-rotor entropy for modes under about 100 cm⁻¹. Small imaginary wavenumbers, which waters' nearly free turns often give, count as real. The terms include the spin's multiplicity and the symmetry number, which for a complex and its clusters is that of its donors on the nearest ideal polyhedron, halved if it's chiral and its ligand isn't. A linear complex has the whole molecule's, if that is larger. Other forms, conformers and orbital degeneracy aren't counted. Solutes are at 1 mol/L, and water is the pure liquid.", "stand_ins": "So it searched again, with a closed-shell element standing in for the centre, for the forms and outer waters of [WO₃F(OH)]²⁻, and for the forms and outer waters of [WOF(OH)₄]²⁻. DFT relaxed both results with the real element, and the second was taken if it was clearly lower or a new form.", "energies": "Final energies are single points by PySCF, in the def2-TZVPD basis with density fitting, in SMD's continuum of water at 25 °C, with SMD18's radii for Br and I and at least 2 Å for each metal. Elements past Kr have def2's scalar-relativistic core potentials, and there is no other relativity, no spin–orbit coupling and no counterpoise correction. The second continuum is C-PCM, with 1.2 times the van der Waals radii (1.32 Å for H, and at least 2.4 Å for metals) and no surface tensions. The values in a vacuum are on the same structures. There most ions with two or more negative charges don't bind their last electrons, which only the basis holds in. Open shells are unrestricted. Several fillings of the centre's open shell were tried where its levels lie close.", "water": "With outer waters, a water molecule's chemical potential is the step from (H₂O)₁₂ to (H₂O)₁₃, by the means of about 16 searches of each. Without them, it's that of one molecule in the continuum, at 55.34 mol/L.", "electrons": "The electron is at the standard hydrogen electrode, with H₂ gas at 1 bar calculated in the same method.", "properties": "Charges, spins and Wiberg's bond orders are of ωB97M-V's orbitals in SMD, in intrinsic atomic orbitals that are built on the free atoms' Hartree–Fock orbitals. The frontier levels are that calculation's too, where the lowest empty one is often a diffuse state, and the dipole is about the centre of mass.", "tests": "Of 464 species that were searched again with twice the starts, 13 came out over 14 kJ/mol lower with outer waters, which is 2.5 powers of ten in a constant, and 13 as much higher. The largest fall was 25 kJ/mol. Of 925 searches of outer waters on ions that had several, 1 ended over 25 kJ/mol above their middle one, or the lower of two. Such a stray is left out, but wouldn't be noticed in a complex with a ligand, which nearly always has only one. In 189 reactions with no outer waters, ωB97M-V/def2-QZVPPD was 2.9 kJ/mol from the main method on average (4.2% of their free energies' mean size). In 189 reactions with no outer waters, ωB97M-V by Psi4 was 0.9 kJ/mol from the main method on average (1.3% of their free energies' mean size).", "runs": "The runs below include those on rival forms, whose warnings needn't apply to the forms that are used."}, "results": [{"model": "with 12 outer waters", "equation": "[WO₃F(OH)]²⁻ + H₂O + H⁺ + e⁻ ⇌ [WOF(OH)₄]²⁻", "known_error": "Against 76 potentials that were measured, or follow from measured constants, ωB97M-V's values with 12 outer waters were 0.20 V off on average (34% of their mean size), with a mean error of +0.12. The other methods' average misses were: PBE0-D3(BJ) 0.19, r²SCAN-D4 0.31, CCSD(T) 0.08 (on 12). Between like-charged cases that differ only in the ion or the ligand, the 104 changes were off by 35% of their measured mean size, and 96% of the 83 of 0.2 V or more had the right sign. Within one oxidation state, the 46 changes were off by 14% of their measured mean size, and 100% of the 35 of 0.2 V or more had the right sign. The check of ωB97M-V, whose marks were 0.3 V, 50% and 85%, was passed. For the 2 with this case's charges, the mean error was −0.12. Too few have this ion or this ligand to give an error for those.", "scatter": "Independent searches of one solute's outer waters scatter by about 6 kJ/mol, which here is a standard deviation of about 0.08 in the value.", "standard potential against the hydrogen electrode, in V": {"ωB97M-V": -0.41, "PBE0-D3(BJ)": -0.64, "r²SCAN-D4": -0.83}, "agreement": "The 3 methods agree in sign, and span 0.42, or 102% of ωB97M-V's value. They share the structures and the model of the water, whose errors aren't in that spread."}, {"model": "with no outer waters", "equation": "[WO₃F(OH)]²⁻ + H₂O + H⁺ + e⁻ ⇌ [WOF(OH)₄]²⁻", "known_error": "Against 76 potentials that were measured, or follow from measured constants, ωB97M-V's values with no outer waters were 0.47 V off on average (83% of their mean size), with a mean error of +0.43. The other methods' average misses were: PBE0-D3(BJ) 0.36, r²SCAN-D4 0.27, LC-ωPBE-D3(BJ) 0.44, CCSD(T) 0.29 (on 12). Between like-charged cases that differ only in the ion or the ligand, the 104 changes were off by 29% of their measured mean size, and 99% of the 83 of 0.2 V or more had the right sign. Within one oxidation state, the 46 changes were off by 18% of their measured mean size, and 100% of the 35 of 0.2 V or more had the right sign. The check of ωB97M-V, whose marks were 0.3 V, 50% and 85%, was missed. For the 2 with this case's charges, the mean error was −0.19. Too few have this ion or this ligand to give an error for those.", "standard potential against the hydrogen electrode, in V": {"ωB97M-V": -0.6, "PBE0-D3(BJ)": -0.81, "r²SCAN-D4": -1.03, "LC-ωPBE-D3(BJ)": -0.55}, "agreement": "The 4 methods agree in sign, and span 0.48, or 80% of ωB97M-V's value. They share the structures and the model of the water, whose errors aren't in that spread.", "in_another_continuum": {"ωB97M-V in C-PCM": -0.55}}], "change_per_unit_of_pH_V": -0.059, "free_energy's_parts_kJ_per_mol, with H₂ as the reductant": {"ωB97M-V energy in a vacuum": -22.8, "ωB97M-V SMD solvation": 28.4, "B3LYP-D4 nuclear motion, with spin and symmetry": 52.1, "total with no outer waters": 57.7, "ωB97M-V change to the model with outer waters": -18.2, "total with 12 outer waters": 39.5}, "species": [{"species": "[WO₃F(OH)]²⁻", "spin": "singlet", "coordination_number": 5, "shape": "distorted trigonal bipyramidal", "opposite_each_other": ["F and O"], "bonds_to_the_centre": [{"donor": "F", "B3LYP-D4_lengths_Å": [2.105], "ωB97M-V_bond_orders": [0.35]}, {"donor": "O", "B3LYP-D4_lengths_Å": [1.779, 1.78, 1.781], "ωB97M-V_bond_orders": [1.4, 1.4, 1.43]}, {"donor": "OH", "B3LYP-D4_lengths_Å": [2.006], "ωB97M-V_bond_orders": [0.63]}], "ωB97M-V_charges_e": {"W": 2.05, "F": -0.73, "O, on average": -0.92, "OH": -0.55}, "most_positive_proton": {"on": "O", "ωB97M-V_charge_e": 0.384, "B3LYP-D4_bond_length_Å": 0.97}, "ωB97M-V_levels_eV": {"highest filled": -9.617, "lowest empty": 1.055}, "ωB97M-V_dipole_D": 3.04, "ωB97M-V_SMD_solvation_energy_kJ_per_mol": -912.7, "B3LYP-D4_zero_point_energy_kJ_per_mol": 61.4, "symmetry_number": 1, "searched": {"relaxations by the learned potential": 528, "constitutions ranked by DFT": 17, "forms that DFT began to relax": 16}, "other_forms": [{"form": "[WO₂F(OH)₃]²⁻", "spin": "singlet", "shape": "octahedral", "donors": {"F": 1, "OH": 3, "O": 2}, "free_energy_above_it_with_no_outer_waters_kJ_per_mol": {"ωB97M-V": 13.7, "PBE0-D3(BJ)": 21.6, "r²SCAN-D4": 14.2, "LC-ωPBE-D3(BJ)": 15.3}}, {"form": "[WO₃F(OH)(H₂O)]²⁻", "spin": "singlet", "shape": "octahedral", "donors": {"F": 1, "O": 3, "OH": 1, "H₂O": 1}, "free_energy_above_it_with_no_outer_waters_kJ_per_mol": {"ωB97M-V": 20.1, "PBE0-D3(BJ)": 25.1, "r²SCAN-D4": 18.2, "LC-ωPBE-D3(BJ)": 23.6}}], "B3LYP-D4_harmonic_wavenumbers_cm⁻¹": "100 199 245 264 290 343 351 394 445 546 785 797 820 913 3778", "B3LYP-D4_atoms_Å": "W 0.000 0.000 0.000; F 0.430 -1.983 -0.562; O 1.588 0.052 0.799; O -1.525 -1.090 0.714; O -0.807 1.431 0.689; O 0.139 0.448 -1.717; H -1.376 -2.021 0.486", "forms_compared_with_outer_waters": {"about": "Each is from its own search, and as DFT left it. Their free energies are by ωB97M-V and the learned potential's vibrations, and are unsure by about 10 kJ/mol. ", "forms": [{"form": "[WO₃F(OH)]²⁻", "spin": "singlet", "shape": "trigonal bipyramidal", "donors": {"F": 1, "O": 3, "OH": 1}, "free_energy_kJ_per_mol": 0}, {"form": "[WO₂F(OH)₃]²⁻", "spin": "singlet", "shape": "octahedral", "donors": {"F": 1, "OH": 3, "O": 2}, "free_energy_kJ_per_mol": 3}]}, "its_clusters_with_outer_waters": [{"hydrogen_bonds_given_to_the_outer_waters": 1, "hydrogen_bonds_taken_from_them": 9, "ωB97M-V_charge_on_them_e": -0.5, "B3LYP-D4_bonds_to_the_centre_Å": {"F": [2.2], "O": [1.77, 1.771, 1.781], "OH": [1.983]}, "ωB97M-V_chemical_potential_less_that_with_no_outer_waters_kJ_per_mol": -20.9}], "the_first_cluster's_B3LYP-D4_atoms_Å": "W 0.000 0.000 0.000; F 0.381 -1.768 -1.253; O 1.224 -0.685 1.081; O -1.792 -0.823 -0.210; O -0.685 1.315 0.987; O 0.752 0.898 -1.327; H -1.835 -1.757 -0.529; O -3.968 -0.474 1.411; H -4.533 0.161 0.946; H -3.189 -0.597 0.814; O -2.647 2.835 -0.211; H -1.947 2.328 0.267; H -3.003 2.179 -0.849; O -0.443 -1.363 -3.848; H -0.105 -1.529 -2.941; H -0.626 -0.394 -3.848; O 3.796 -0.796 0.095; H 3.607 -1.310 -0.723; H 2.911 -0.747 0.529; O -2.828 -2.645 -3.596; H -3.498 -1.970 -3.409; H -1.993 -2.132 -3.762; O 4.235 1.809 -0.667; H 4.101 0.866 -0.396; H 5.173 1.980 -0.501; O 2.865 -2.175 -2.142; H 1.934 -2.077 -1.830; H 3.034 -3.129 -2.132; O -0.972 1.351 -3.491; H -0.342 1.321 -2.736; H -1.844 1.202 -3.064; O -3.247 0.726 -1.963; H -2.793 0.081 -1.368; H -4.091 0.318 -2.208; O -1.767 -3.442 -1.144; H -0.841 -3.159 -1.280; H -2.203 -3.261 -2.010; O -1.133 4.603 -1.680; H -1.731 5.314 -1.953; H -1.704 3.981 -1.163; O -2.305 0.937 3.210; H -1.642 1.118 2.506; H -2.995 0.445 2.716"}, {"species": "[WOF(OH)₄]²⁻", "spin": "doublet", "spins_tried": ["doublet"], "ωB97M-V_⟨S²⟩": 0.754, "coordination_number": 6, "shape": "octahedral", "opposite_each_other": ["F and O", "OH and OH", "OH and OH"], "bonds_to_the_centre": [{"donor": "F", "B3LYP-D4_lengths_Å": [2.094], "ωB97M-V_bond_orders": [0.37]}, {"donor": "O", "B3LYP-D4_lengths_Å": [1.755], "ωB97M-V_bond_orders": [1.62]}, {"donor": "OH", "B3LYP-D4_lengths_Å": [2.015, 2.035, 2.036, 2.07], "ωB97M-V_bond_orders": [0.63, 0.59, 0.59, 0.56]}], "ωB97M-V_charges_e": {"W": 1.91, "F": -0.73, "OH, on average": -0.59, "O": -0.82}, "ωB97M-V_spin_on_the_centre": 0.94, "most_positive_proton": {"on": "O", "ωB97M-V_charge_e": 0.377, "B3LYP-D4_bond_length_Å": 0.969}, "ωB97M-V_levels_eV": {"highest filled": -6.789, "lowest empty": 0.986}, "ωB97M-V_dipole_D": 3.01, "ωB97M-V_SMD_solvation_energy_kJ_per_mol": -915.1, "B3LYP-D4_zero_point_energy_kJ_per_mol": 145.7, "symmetry_number": 4, "searched": {"relaxations by the learned potential": 264, "constitutions ranked by DFT": 13, "forms that DFT began to relax": 14}, "B3LYP-D4_harmonic_wavenumbers_cm⁻¹": "139 143 152 175 190 198 231 236 272 277 302 337 358 369 465 466 502 552 707 742 760 762 883 3770 3774 3778 3814", "B3LYP-D4_atoms_Å": "W 0.000 0.000 0.000; F -0.822 1.677 -0.948; O 1.084 -0.287 -1.674; O -1.489 -0.984 -0.979; O -1.309 0.666 1.459; O 0.525 -1.334 1.013; O 1.434 1.332 0.562; H 1.916 0.211 -1.685; H -2.356 -0.869 -0.562; H -1.768 1.457 1.143; H 1.150 1.913 1.284", "its_clusters_with_outer_waters": [{"hydrogen_bonds_given_to_the_outer_waters": 3, "hydrogen_bonds_taken_from_them": 9, "ωB97M-V_charge_on_them_e": -0.61, "B3LYP-D4_bonds_to_the_centre_Å": {"F": [2.165], "O": [1.745], "OH": [1.996, 2.023, 2.038, 2.072]}, "ωB97M-V_chemical_potential_less_that_with_no_outer_waters_kJ_per_mol": -30.1}], "the_first_cluster's_B3LYP-D4_atoms_Å": "W 0.000 0.000 0.000; F -1.076 1.390 -1.263; O 1.326 -0.104 -1.488; O -1.096 -1.339 -1.077; O -1.638 0.422 1.197; O 0.698 -1.123 1.139; O 0.875 1.714 0.625; H 2.136 0.445 -1.424; H -1.945 -1.557 -0.643; H -1.938 1.348 1.146; H 0.359 2.192 1.292; O -1.408 -0.216 3.771; H -1.485 0.053 2.809; H -2.029 0.359 4.242; O -2.252 3.170 0.307; H -1.850 2.603 -0.393; H -3.183 3.260 0.054; O -1.858 -0.892 -3.615; H -2.439 -0.117 -3.605; H -1.603 -1.033 -2.660; O -0.554 -3.614 1.644; H -1.127 -3.385 2.409; H -0.097 -2.773 1.433; O -3.462 -1.448 0.617; H -4.212 -1.044 0.157; H -2.880 -0.684 0.883; O 1.810 3.404 -1.279; H 1.425 2.837 -0.558; H 1.257 3.194 -2.064; O -2.157 -2.836 3.814; H -1.820 -3.217 4.639; H -1.903 -1.878 3.852; O 1.561 -2.817 -4.317; H 1.309 -1.859 -4.329; H 1.096 -3.206 -5.073; O 0.303 -3.572 -1.875; H 0.722 -3.316 -2.724; H -0.201 -2.772 -1.589; O 0.069 2.550 -3.351; H -0.431 2.139 -2.605; H 0.443 1.772 -3.809; O 0.779 -0.188 -4.091; H -0.187 -0.388 -4.073; H 1.012 -0.169 -3.119; O 3.719 1.473 -1.532; H 4.048 1.427 -2.442; H 3.135 2.273 -1.509"}], "run_times": ["a search by a learned potential (OrbMol-v2, with a cheap continuum), with single points by B3LYP-D4 in C-PCM water in PySCF, 2 runs (3 to 13 atoms): 18 to 91 s each on 8 vCPUs (AMD EPYC).", "relaxation of the likeliest forms by B3LYP-D4 in C-PCM water, in PySCF, 5 runs (3 to 10 atoms): 17 to 174 s each on 4 vCPUs (AMD EPYC).", "a search by a learned potential (OrbMol-v2, with a cheap continuum), with single points and forces by B3LYP-D4 in C-PCM water in PySCF, 2 runs (13 to 14 atoms): 115 to 248 s each on 8 vCPUs (AMD EPYC, Intel Xeon).", "a search by a learned potential (OrbMol-v2, with a cheap continuum and a closed-shell stand-in for the centre), with single points by B3LYP-D4 in C-PCM water in PySCF (13 atoms): 69 s on 8 vCPUs (Intel Xeon).", "a search by a learned potential (OrbMol-v2, with a cheap continuum and a closed-shell stand-in for the centre), with single points and forces by B3LYP-D4 in C-PCM water in PySCF, 2 runs (13 to 14 atoms): 145 to 170 s each on 8 vCPUs (AMD EPYC, Intel Xeon).", "vibrations by B3LYP-D4 in C-PCM water, in PySCF, 5 runs (2 to 10 atoms): 5 to 254 s each on 4 vCPUs (AMD EPYC, Intel Xeon).", "def2-TZVPD single points in PySCF, in four functionals in SMD water, and in ωB97M-V also in C-PCM and a vacuum, 8 runs (2 to 11 atoms): 5 to 263 s each on 4 vCPUs (AMD EPYC).", "a search for forms with more bound waters by a learned potential (OrbMol-v2, with a cheap continuum), with single points by B3LYP-D4 in C-PCM water in PySCF (13 atoms): 35 s on 8 vCPUs (AMD EPYC).", "a search of outer waters by a learned potential (OrbMol-v2, with a cheap continuum), 3 runs (43 to 47 atoms): 456 to 728 s each on 32 vCPUs (AMD EPYC, Intel Xeon).", "relaxation with outer waters by B3LYP-D4 in C-PCM water, in PySCF, 6 runs (43 to 47 atoms): 707 to 1,510 s each on 16 vCPUs (AMD EPYC, Intel Xeon).", "a search of outer waters by a learned potential (OrbMol-v2, with a cheap continuum), with a closed-shell stand-in for the centre, 3 runs (43 to 47 atoms): 658 to 828 s each on 32 vCPUs (Intel Xeon).", "def2-TZVPD single points in PySCF, in three functionals in SMD water, 3 runs (43 to 47 atoms): 584 to 1,257 s each on 16 vCPUs (AMD EPYC).", "vibrations with outer waters by B3LYP-D4 in C-PCM water, in PySCF, 3 runs (43 to 47 atoms): 1,827 to 2,088 s each on 32 vCPUs (AMD EPYC, Intel Xeon).", "relaxation of the likeliest forms by B3LYP-D4 in C-PCM water, in PySCF, 2 runs (11 atoms): 336 to 558 s each on 8 vCPUs (AMD EPYC).", "vibrations by B3LYP-D4 in C-PCM water, in PySCF (11 atoms): 152 s on 16 vCPUs (AMD EPYC).", "relaxation by B3LYP-D4 in C-PCM water, in PySCF (2 atoms): 17 s on 4 vCPUs (AMD EPYC)."]}